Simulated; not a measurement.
{"material": "amorphous SiO₂/largely crystalline HfO₂ with an oxide layer of Ge, at 3.6×10¹⁴ cations/cm²", "family": "thinner and thicker dipole layers between amorphous silica and largely crystalline hafnia", "design": {"dopant": "Ge", "codopant": null, "share": 50, "cations": 4}, "added_cations_1e14_per_cm2": {"Ge": 3.63}, "method": "Learned potentials made this structure. NEP89 quenched the two films, and PET-MAD relaxed them, and then, with every mass set to 25 u, melted the middle of the stack at 5000 K, held it at 3200 K for 4.5 ps, cooled it to 1400 K in 9 ps and then to 100 K, and relaxed it. r²SCAN at 500 eV (PAW, Γ point, dipole correction) then relaxed it for up to 12 steps, towards 0.12 eV/Å. Atoms tagged 0 stayed where the potentials put them, and those tagged 2 moved as one body. The undoped stacks' and crystalline oxides' values were calculated beforehand in the DFT code, with the same PAW files. A threshold shift is the vacuum step of a blank, which is the same stack with a layer of HfO₂, less this stack's. The blank's layer has as many cations as this one. What HSE06 adds to the blank is taken from a blank with eight. No cell was tested for whether bonds still join the silica to the hafnia.", "check_against_measurements": "At this dose the method failed its check. With La, Al and Y, mean shifts from the blank were 0.165 V off, where predicting no shift gives 0.166, though the three came out in the measured order. From the stack with no layer, which wasn't the check's zero, they were 0.05 V off. The measured values were interpolated or scaled from other doses, and the other elements and quantities are unchecked at this one. No measured shift was compared for Ge.", "limits": "There is no silicon channel, gate metal or fixed charge, and the layer was put at the interface by hand. The potentials have no explicit long-range electrostatics. PET-MAD's energies favour large dipoles more than r²SCAN's do, so it probably exaggerates differences between layers. The slab's free faces can set its gap. The melt's height is fixed by an assumed volume for each oxide, which the added thickness mostly repeats.", "note": "This is one small glass. Its step scatters from glass to glass by 0.6 to 1.2 V, depending on the layer, so only the mean of many is a prediction. A state's shares are as the DFT code divides it among the atoms, and another division would give other shares.", "zero_of_the_shifts": "The blank only adds HfO₂ to HfO₂, which should shift nothing, yet its vacuum step lies 0.21 ± 0.05 V from that of the stack with no layer, for an unknown cause. So the zero of these shifts is unsure by about that much, and those from the blank were mostly more negative than the measured ones.", "threshold_shift_of_all_cells_V": {"mean": 0.013, "standard_error": 0.075, "cells": 125, "mean_from_the_stack_with_no_layer": 0.232}, "r2SCAN": {"vacuum_step_hafnia_less_silica_eV": -1.866, "slab_gap_eV": 3.83, "highest_filled_state_shares": {"O": 0.95, "Si": 0.0, "Hf": 0.04, "Ge": 0.01}, "lowest_empty_state_shares": {"O": 0.45, "Si": 0.0, "Hf": 0.54, "Ge": 0.0}, "threshold_shift_V": 0.537, "largest_force_left_eV_per_angstrom": 0.501, "dopants": {"Ge": {"effective_coordination_number": 4.08, "oxygen_bond_angstrom": 1.764, "share_of_its_oxygens_on_Si": 0.31, "share_of_its_oxygens_on_Hf": 0.62}}, "Si_O_Si_bridges": 42, "oxygens_on_one_Si": 12, "O_O_bonds": 0}, "structure_from_the_learned_potentials": {"cell_angstrom": [10.5, 10.5, 28.0], "elements": "O Si O O Si O O O Si O O O Si Si O O Si O O Si Si Si O O O O O O O Si Si O O Si O Si Si O Si O O O O O O O Si O O Si O Si O Si O Si O O O Si O O O Si O O Si Si O O O O O O Hf O O Hf O Hf O Hf O O Hf O O O O O O Hf O O Hf Hf O O Hf O Hf O O O O O O Hf Hf Hf O Hf O Hf Hf O Hf O O O O Hf O O O Hf Hf O O Hf O O O Hf O O Hf O O O Hf O O O O Ge O O O O Ge O Ge Ge O O", "tags": "111010011110011110000000011011011100110100001000111110100110100100001011222122221211212122112121111122112111112221121122112212211222121112221221111111111111", "positions_angstrom": [[9.614, 0.69, 12.795], [10.207, 0.0, 11.459], [5.992, 6.203, 9.123], [5.727, 4.44, 7.426], [6.941, 9.246, 12.948], [9.86, 3.636, 6.026], [4.069, 10.345, 7.765], [7.785, 5.774, 12.819], [9.857, 1.746, 17.829], [6.918, 3.947, 9.842], [8.271, 8.314, 12.853], [3.89, 1.062, 5.422], [5.192, 7.603, 6.21], [6.17, 1.027, 11.048], [0.931, 5.065, 10.145], [3.235, 5.764, 9.21], [1.689, 6.239, 9.356], [2.062, 2.992, 5.775], [9.553, 6.292, 6.184], [6.739, 4.906, 8.584], [4.602, 10.347, 6.22], [10.162, 10.208, 6.652], [0.714, 2.523, 7.963], [4.682, 3.587, 5.338], [3.867, 2.398, 7.681], [5.238, 9.424, 16.449], [2.307, 1.28, 12.576], [0.279, 1.008, 5.855], [8.908, 2.331, 9.175], [8.464, 8.614, 9.51], [3.622, 2.554, 6.061], [0.78, 9.388, 11.955], [4.811, 1.283, 11.911], [8.405, 6.988, 11.932], [6.201, 0.14, 6.387], [4.479, 6.776, 9.054], [2.051, 8.605, 11.382], [0.352, 1.166, 10.465], [4.22, 1.172, 8.707], [3.142, 1.439, 9.901], [7.399, 4.626, 5.45], [4.439, 8.884, 5.512], [8.222, 4.952, 7.897], [5.248, 6.187, 5.416], [5.675, 1.085, 9.479], [1.017, 6.368, 7.892], [5.783, 4.693, 5.834], [9.318, 7.638, 8.52], [1.67, 7.712, 10.074], [10.482, 5.003, 11.448], [6.763, 10.133, 11.607], [3.317, 0.839, 11.405], [9.422, 1.065, 16.414], [8.778, 4.847, 6.351], [7.757, 7.517, 10.516], [7.301, 9.563, 6.89], [8.658, 9.953, 6.111], [9.92, 6.525, 11.612], [3.178, 9.754, 11.126], [10.303, 7.266, 7.276], [7.38, 2.051, 11.35], [10.142, 0.188, 8.206], [4.367, 7.405, 7.581], [8.165, 3.092, 10.395], [7.586, 9.566, 8.493], [0.325, 8.695, 6.622], [10.347, 1.604, 8.974], [0.586, 2.57, 6.347], [9.262, 3.956, 11.192], [6.732, 8.081, 6.488], [9.221, 9.647, 10.492], [4.54, 7.712, 10.385], [8.709, 9.446, 20.647], [5.21, 6.723, 20.846], [1.71, 8.198, 22.232], [2.854, 5.945, 18.938], [3.452, 1.802, 22.656], [10.456, 0.361, 21.126], [5.203, 4.194, 20.65], [10.456, 5.61, 21.133], [3.534, 3.387, 18.35], [5.212, 8.197, 22.237], [7.283, 2.056, 14.418], [3.551, 8.704, 18.203], [6.958, 0.359, 21.133], [1.638, 7.694, 16.861], [6.955, 1.799, 22.661], [2.438, 10.014, 14.992], [10.46, 9.493, 22.599], [1.708, 6.723, 20.844], [8.703, 2.813, 18.267], [9.021, 9.153, 18.535], [1.706, 1.474, 20.84], [7.095, 8.65, 18.13], [8.704, 2.946, 22.237], [1.992, 7.722, 18.874], [1.034, 2.177, 14.753], [4.077, 7.02, 15.222], [9.202, 1.655, 14.503], [3.994, 0.727, 18.931], [1.704, 2.945, 22.233], [6.963, 9.493, 22.609], [2.759, 7.655, 12.503], [7.181, 9.903, 14.413], [3.459, 7.053, 22.656], [2.977, 4.505, 14.598], [4.735, 5.782, 12.681], [5.641, 2.585, 15.252], [0.964, 4.281, 14.645], [10.288, 6.59, 16.754], [10.456, 1.798, 22.657], [3.457, 5.61, 21.131], [8.708, 6.724, 20.845], [1.744, 4.167, 18.386], [8.09, 5.307, 14.726], [8.706, 1.476, 20.844], [3.334, 8.605, 16.057], [10.437, 7.837, 18.819], [3.462, 9.495, 22.608], [10.461, 7.051, 22.66], [9.399, 3.632, 14.627], [5.106, 2.441, 18.878], [5.215, 9.444, 20.651], [5.208, 1.472, 20.847], [7.057, 6.896, 15.329], [8.71, 8.197, 22.234], [6.957, 5.609, 21.134], [10.335, 5.219, 18.958], [5.818, 4.559, 14.882], [3.457, 0.36, 21.13], [6.947, 4.241, 22.611], [1.714, 9.444, 20.647], [10.023, 6.129, 14.846], [5.204, 2.947, 22.236], [6.699, 0.604, 19.077], [10.012, 0.396, 18.831], [5.347, 9.731, 18.491], [8.698, 4.196, 20.653], [6.961, 7.049, 22.662], [1.704, 4.194, 20.65], [7.16, 8.644, 15.975], [10.449, 4.241, 22.607], [3.452, 4.244, 22.608], [8.702, 5.305, 16.923], [5.942, 2.436, 17.137], [4.36, 5.509, 14.383], [0.827, 4.572, 12.722], [7.104, 5.228, 19.078], [0.77, 2.495, 17.945], [9.143, 8.438, 16.605], [2.414, 1.147, 14.335], [3.953, 1.75, 14.84], [8.622, 4.544, 18.597], [4.465, 7.403, 12.107], [5.533, 8.412, 13.042], [1.141, 4.992, 16.626]]}, "structure_after_r2SCAN": {"cell_angstrom": [10.5, 10.5, 28.0], "elements": "O Si O O Si O O O Si O O O Si Si O O Si O O Si Si Si O O O O O O O Si Si O O Si O Si Si O Si O O O O O O O Si O O Si O Si O Si O Si O O O Si O O O Si O O Si Si O O O O O O Hf O O Hf O Hf O Hf O O Hf O O O O O O Hf O O Hf Hf O O Hf O Hf O O O O O O Hf Hf Hf O Hf O Hf Hf O Hf O O O O Hf O O O Hf Hf O O Hf O O O Hf O O Hf O O O Hf O O O O Ge O O O O Ge O Ge Ge O O", "tags": "111010011110011110000000011011011100110100001000111110100110100100001011222122221211212122112121111122112111112221121122112212211222121112221221111111111111", "positions_angstrom": [[9.356, 0.641, 12.718], [10.101, 0.004, 11.439], [5.972, 6.179, 9.144], [5.727, 4.44, 7.426], [6.83, 9.209, 12.851], [9.86, 3.636, 6.026], [4.069, 10.345, 7.765], [7.475, 5.679, 12.586], [9.258, 1.69, 17.615], [6.924, 3.942, 9.839], [8.108, 8.223, 12.81], [3.89, 1.062, 5.422], [5.192, 7.603, 6.21], [6.098, 1.052, 11.053], [0.901, 5.084, 10.17], [3.206, 5.803, 9.245], [1.655, 6.259, 9.372], [2.062, 2.992, 5.775], [9.553, 6.292, 6.184], [6.739, 4.906, 8.584], [4.602, 10.347, 6.22], [10.162, 10.208, 6.652], [0.714, 2.523, 7.963], [4.682, 3.587, 5.338], [3.867, 2.398, 7.681], [4.725, 9.159, 16.169], [2.18, 1.301, 12.506], [0.279, 1.008, 5.855], [8.885, 2.299, 9.174], [8.436, 8.592, 9.489], [3.622, 2.554, 6.061], [0.689, 9.431, 11.982], [4.729, 1.302, 11.913], [8.252, 6.903, 11.872], [6.201, 0.14, 6.387], [4.479, 6.776, 9.054], [1.946, 8.652, 11.377], [0.302, 1.162, 10.478], [4.22, 1.172, 8.707], [3.113, 1.454, 9.87], [7.399, 4.626, 5.45], [4.439, 8.884, 5.512], [8.222, 4.952, 7.897], [5.248, 6.187, 5.416], [5.66, 1.122, 9.48], [1.017, 6.368, 7.892], [5.783, 4.693, 5.834], [9.318, 7.638, 8.52], [1.579, 7.734, 10.086], [10.441, 4.98, 11.461], [6.656, 10.116, 11.537], [3.232, 0.863, 11.376], [8.796, 0.944, 16.242], [8.778, 4.847, 6.351], [7.696, 7.496, 10.449], [7.301, 9.563, 6.89], [8.658, 9.953, 6.111], [9.786, 6.451, 11.645], [3.086, 9.779, 11.09], [10.303, 7.266, 7.276], [7.323, 2.058, 11.379], [10.142, 0.188, 8.206], [4.367, 7.405, 7.581], [8.148, 3.062, 10.394], [7.586, 9.566, 8.493], [0.325, 8.695, 6.622], [10.347, 1.604, 8.974], [0.586, 2.57, 6.347], [9.27, 3.879, 11.208], [6.732, 8.081, 6.488], [9.167, 9.621, 10.474], [4.522, 7.751, 10.364], [8.127, 9.391, 20.374], [4.627, 6.668, 20.573], [1.128, 8.143, 21.959], [2.296, 5.863, 18.694], [2.869, 1.747, 22.382], [9.874, 0.306, 20.852], [4.62, 4.139, 20.376], [9.874, 5.555, 20.86], [2.922, 3.26, 18.168], [4.629, 8.142, 21.963], [6.659, 2.192, 14.247], [2.988, 8.614, 17.947], [6.375, 0.304, 20.86], [1.076, 7.544, 16.638], [6.373, 1.744, 22.388], [1.851, 9.649, 14.707], [9.877, 9.438, 22.326], [1.125, 6.668, 20.571], [8.087, 2.729, 18.057], [8.514, 9.103, 18.273], [1.124, 1.419, 20.567], [6.589, 8.609, 17.873], [8.121, 2.891, 21.964], [1.412, 7.649, 18.628], [0.772, 1.877, 14.726], [3.516, 6.724, 15.061], [8.466, 1.449, 14.324], [3.438, 0.632, 18.637], [1.122, 2.89, 21.96], [6.38, 9.438, 22.336], [2.664, 7.725, 12.5], [7.083, 9.956, 14.291], [2.877, 6.998, 22.382], [3.021, 3.915, 14.499], [4.404, 5.713, 12.506], [4.881, 2.596, 14.99], [0.64, 3.846, 14.543], [9.766, 6.47, 16.357], [9.874, 1.744, 22.384], [2.875, 5.555, 20.858], [8.126, 6.669, 20.572], [1.184, 4.103, 18.153], [7.61, 5.044, 14.484], [8.124, 1.421, 20.57], [2.812, 8.363, 15.826], [9.904, 7.846, 18.704], [2.879, 9.441, 22.334], [9.878, 6.996, 22.387], [9.098, 3.381, 14.398], [4.546, 2.358, 18.606], [4.632, 9.389, 20.378], [4.625, 1.417, 20.574], [6.755, 6.787, 15.066], [8.128, 8.142, 21.96], [6.374, 5.554, 20.861], [9.775, 5.158, 18.682], [5.523, 4.557, 14.684], [2.874, 0.305, 20.857], [6.365, 4.187, 22.337], [1.131, 9.39, 20.373], [9.492, 6.002, 14.551], [4.621, 2.892, 21.962], [6.1, 0.554, 18.791], [9.485, 0.368, 18.626], [4.782, 9.629, 18.2], [8.116, 4.141, 20.379], [6.379, 6.994, 22.388], [1.122, 4.139, 20.377], [6.688, 8.508, 15.753], [9.867, 4.186, 22.333], [2.87, 4.19, 22.334], [8.233, 5.11, 16.612], [5.31, 2.463, 16.843], [4.008, 5.324, 14.177], [0.808, 4.546, 12.737], [6.561, 5.209, 18.787], [0.149, 2.481, 17.651], [8.668, 8.309, 16.396], [2.055, 0.81, 14.216], [3.61, 1.11, 14.886], [8.062, 4.48, 18.316], [4.337, 7.394, 12.06], [5.415, 8.385, 13.03], [0.745, 4.866, 16.297]]}, "run_times": ["melt and quench of 2 cells with the learned potential PET-MAD, 64 runs (156 atoms): 2,518 to 5,607 s each on 4 vCPUs (AMD EPYC, Intel Xeon).", "r²SCAN relaxation, 128 runs (156 atoms): 89 to 1,239 s each on 16 vCPUs (AMD EPYC, Intel Xeon).", "HSE06 single point, 3 runs (156 atoms): 444 to 1,556 s each on 16 vCPUs (AMD EPYC, Intel Xeon)."]}